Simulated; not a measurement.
{"formula": "Ba5Sb3", "space_group": "P6_3/mcm", "property": "phonon spectrum", "method": {"name": "harmonic phonons by finite displacements in r²SCAN+rVV10", "program": "The DFT code for the forces and phonopy 4.13 for the interpolation, with our own scripts for the force constants and sums", "known_error": "In our tests of r²SCAN on magnetic insulators, mostly with a U, the highest optical frequency at Γ, without any longitudinal shift, was typically 1% from the measured one and at worst 35% (17 crystals), and the entropy, which lacks the spins' part, up to 22% too low (4)."}, "notes": ["The force constants are from frozen waves at 4 distinct wavevectors, on a superlattice that is at least 15 Å across. The softest waves were calculated again with more k-points.", "The band gap in r²SCAN+rVV10 is too small for Born charges, so the LO–TO splitting is left out near Γ, and the top of each band of modes may be too low. So may the highest frequency, and any gap between the bands may be too wide or not be real.", "The sums over the modes are given whether or not the crystal survives to each temperature, and leave out anharmonicity, thermal expansion and the spins' part.", "An instability between the calculated wavevectors could be missed, as could a weak one to a uniform strain.", "The Debye temperature is that of a Debye spectrum with the same mean frequency, and can lie far from the usual one, which rests on the sound waves.", "The dispersion's lines are in the reciprocal axes of the conventional cell, and run from Γ up to the wave that doubles the primitive cell. A point with * is interpolated, which is least sure for the lowest branches, and can make a real mode imaginary. Without the LO–TO splitting, its longitudinal modes may be too low at ζ = 0, and any interpolated point is less sure.", "The values leave out spin–orbit coupling.", "The remaining notes are on the crystal's structure and ground state.", "r²SCAN+rVV10 can choose the wrong magnetic order, or give one to a crystal that really has none."], "caution": "Some of these results are doubtful; see the notes after them.", "structure": {"cell": {"a": 10.052, "c": 7.751}, "sites": [["Ba", "4d", "1/3", "2/3", 0], ["Ba", "6g", 0.2559, 0, 0.25], ["Sb", "6g", 0.6096, 0, 0.25]], "relaxed_in": "r²SCAN+rVV10", "starting_structure": "a calculated one from the Materials Project"}, "values": {"has_imaginary_modes": null, "highest_frequency_cm-1": 135, "optical_frequencies_at_gamma_cm-1": [11, 11, 27, 44, 44, 51, 51, 55, 55, 58, 58, 59, 59, 59, 61, 62, 64, 68, 68, 74, 74, 76, 80, 81, 81, 84, 86, 89, 89, 90, 97, 97, 98, 101, 101, 102, 102, 110, 117, 117, 118, 118, 121, 123, 123], "frequencies_at_zone_boundary_cm-1": {"M": [8, 31, 31, 33, 35, 35, 38, 41, 43, 45, 55, 56, 56, 58, 60, 62, 63, 64, 64, 67, 70, 70, 70, 73, 74, 74, 75, 75, 77, 82, 82, 82, 89, 95, 97, 101, 105, 107, 107, 112, 112, 115, 116, 117, 120, 124, 129, 135], "L": [32, 32, 32, 32, 33, 33, 49, 49, 50, 50, 57, 57, 60, 60, 62, 62, 63, 63, 66, 66, 69, 69, 72, 72, 73, 73, 75, 75, 79, 79, 86, 86, 95, 95, 99, 99, 106, 106, 108, 108, 110, 110, 114, 114, 122, 122, 126, 126], "A": [35, 35, 35, 35, 38, 38, 38, 38, 43, 43, 54, 54, 54, 54, 64, 64, 68, 68, 68, 68, 71, 71, 72, 72, 72, 72, 75, 75, 84, 84, 95, 95, 95, 95, 102, 102, 102, 102, 103, 103, 112, 112, 116, 116, 120, 120, 120, 120]}, "dispersion_cm-1": {"(ζ, 0, 0)": {"ζ = 0": [0, 0, 0, 11, 11, 27, 44, 44, 51, 51, 55, 55, 58, 58, 59, 59, 59, 61, 62, 64, 68, 68, 74, 74, 76, 80, 81, 81, 84, 86, 89, 89, 90, 97, 97, 98, 101, 101, 103, 103, 110, 117, 117, 117, 118, 121, 123, 123], "ζ = 1/4*": [6, 20, 20, 21, 29, 34, 41, 42, 47, 50, 53, 53, 58, 58, 58, 60, 60, 62, 65, 66, 67, 68, 72, 75, 75, 76, 80, 81, 82, 83, 83, 87, 91, 94, 95, 100, 102, 106, 106, 107, 112, 115, 117, 117, 121, 124, 124, 129], "ζ = 1/2": [8, 31, 31, 33, 35, 35, 38, 41, 43, 45, 55, 56, 56, 58, 60, 62, 63, 64, 64, 67, 70, 70, 70, 73, 74, 74, 75, 75, 77, 82, 82, 82, 89, 95, 97, 101, 105, 107, 107, 112, 112, 115, 116, 117, 120, 124, 129, 135]}, "(ζ, ζ, 0)": {"ζ = 0": [0, 0, 0, 11, 11, 27, 44, 44, 51, 51, 55, 55, 58, 58, 59, 59, 59, 61, 62, 64, 68, 68, 74, 74, 76, 80, 81, 81, 84, 86, 89, 89, 90, 97, 97, 98, 101, 101, 103, 103, 110, 117, 117, 117, 118, 121, 123, 123], "ζ = 1/3*": [8, 34, 34, 36, 36, 38, 40, 40, 41, 41, 46, 56, 56, 57, 60, 64, 66, 66, 69, 69, 70, 72, 72, 72, 74, 76, 76, 76, 76, 76, 82, 82, 82, 88, 98, 98, 109, 110, 110, 112, 112, 112, 116, 120, 120, 123, 133, 133], "ζ = 1/2": [8, 31, 31, 33, 35, 35, 38, 41, 43, 45, 55, 56, 56, 58, 60, 62, 63, 64, 64, 67, 70, 70, 70, 73, 74, 74, 75, 75, 77, 82, 82, 82, 89, 95, 97, 101, 105, 107, 107, 112, 112, 115, 116, 117, 120, 124, 129, 135]}, "(0, 0, ζ)": {"ζ = 0": [0, 0, 0, 11, 11, 27, 44, 44, 51, 51, 55, 55, 58, 58, 59, 59, 59, 61, 62, 64, 68, 68, 74, 74, 76, 80, 81, 81, 84, 86, 89, 89, 90, 97, 97, 98, 101, 101, 103, 103, 110, 117, 117, 117, 118, 121, 123, 123], "ζ = 1/4*": [18, 18, 23, 23, 25, 43, 43, 43, 49, 49, 54, 54, 55, 55, 55, 61, 61, 65, 67, 68, 69, 69, 73, 73, 75, 78, 78, 78, 85, 89, 89, 92, 92, 96, 96, 102, 102, 102, 103, 103, 109, 117, 117, 118, 118, 119, 122, 122], "ζ = 1/2": [35, 35, 35, 35, 38, 38, 38, 38, 43, 43, 54, 54, 54, 54, 64, 64, 68, 68, 68, 68, 71, 71, 72, 72, 72, 72, 75, 75, 84, 84, 95, 95, 95, 95, 102, 102, 102, 102, 103, 103, 112, 112, 116, 116, 120, 120, 120, 120]}}, "density_of_states": {"bin_width_cm-1": 10, "percent_of_modes": [0, 1, 3, 7, 8, 11, 13, 15, 7, 6, 10, 9, 7, 1]}, "mean_frequency_cm-1": 76, "mean_frequency_by_element_cm-1": {"Ba": 70, "Sb": 85}, "debye_temperature_of_the_mean_frequency_K": 146, "widest_gap_cm-1": 0, "zero_point_energy_meV_per_atom": 14.1, "vibrational_free_energy_meV_per_atom": {"50 K": 12, "100 K": 1, "200 K": -35, "298 K": -84, "600 K": -278, "1000 K": -596}, "vibrational_entropy_J_per_K_mol_atoms": {"50 K": 12.5, "100 K": 26.3, "200 K": 42.6, "298 K": 52.4, "600 K": 69.7, "1000 K": 82.4}, "isochoric_heat_capacity_J_per_K_mol_atoms": {"50 K": 16.9, "100 K": 22.4, "200 K": 24.2, "298 K": 24.6, "600 K": 24.9, "1000 K": 24.9}, "isochoric_specific_heat_at_298_K_J_per_g_K": 0.187, "mean_on_site_force_constant_N_per_m": {"Ba": 47, "Sb": 57}, "rms_displacement_along_one_axis_at_298_K_Å": null, "rms_displacement_along_one_axis_at_0_K_Å": null, "rms_displacement_by_axis_at_298_K_Å": null}, "ground_state": {"method": "r²SCAN+rVV10", "program": "dft", "energy_above_hull_meV_per_atom": 0, "magnetic_order": "ferromagnetic", "kind_of_order_is_decided_in_this_method": false}, "notes_on_the_results": {"notes": ["Those differ slightly, which adds to the error of any difference between the runs, and can by itself fail a check.", "With so small a gap the electrons are smeared by 0.15 eV, as a metal's are, which can put some of them across it.", "The zone's boundary is listed only where a wave doubles the cell. The softest mode there has 94% of its kinetic energy on Ba, and moves the atoms mostly along c. Ba moves furthest.", "The spectrum has no gap wider than 6 cm⁻¹.", "A mode at Γ or on the zone's boundary is too soft, beside the calculation's noise, to be sure of its frequency or that it's real, so the displacements are unsettled and may be far off, and the sums at 50 to 200 K are less sure than the rest.", "The forces are those of its calculated ferromagnetic order at 0 K.", "The remaining notes are on the crystal's structure and ground state.", "The magnetic order is undecided, since a rougher run with opposed spins, which are slight within the atomic spheres, ended near or below parallel spins and wasn't followed up.", "In r²SCAN+rVV10, a gap as narrow as this crystal's is often half the real one, or less."]}, "run_times": {"this_property": ["r²SCAN+rVV10 single point, 8 runs (16 atoms, spin-polarised): from 40 s (480 k-points) to 4.6 min (288 k-points) on 16 vCPUs (AMD EPYC), summing to 27 min.", "r²SCAN+rVV10 single point, 18 runs (32 atoms, 144 k-points, spin-polarised): 3.8 to 14 min each on 32 vCPUs (AMD EPYC), summing to 1.9 h.", "r²SCAN+rVV10 single point, 8 runs (32 atoms, 240 k-points, spin-polarised): 28 to 72 min each on 32 vCPUs (AMD EPYC), summing to 6.4 h.", "phonopy, phonon spectrum and thermal properties from given force constants (16 atoms): 1 s on 4 vCPUs (Intel Xeon).", "phonopy, phonon density of states from given force constants (16 atoms): 1 s on 4 vCPUs (Intel Xeon).", "phonopy, phonon dispersion from given force constants (16 atoms): 1 s on 4 vCPUs (Intel Xeon).", "Together these used 274 vCPU-hours."]}}